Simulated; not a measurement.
{"formula": "Ba3Ag8Zn3", "space_group": "Immm", "property": "electric field gradients and quadrupole couplings", "method": {"name": "r²SCAN", "program": "dft", "known_error": "In our tests on 74 crystals, 83 quadrupole couplings of various elements lay typically 10% from the measured ones, and within 25% four times in five, though small ones can be far off."}, "notes": ["The gradients are for atoms at rest. Vzz is the tensor's principal value of largest size. A coupling is the size of eQVzz/h, for the isotope's tabulated quadrupole moment Q (Stone, IAEA, INDC(NDS)-0833, 2021). A site's number counts its element's sites in the structure's order."], "caution": "Some of these results are doubtful; see the notes after them.", "values": {"sites": {"Ba1": {"Vzz_1e21_V_per_m2": 6.78, "asymmetry": 0.47, "isotope": "137Ba", "quadrupole_coupling_size_MHz": 38.7, "highest_NQR_line_MHz": 20.0}, "Ba2": {"Vzz_1e21_V_per_m2": 6.91, "asymmetry": 0.51, "isotope": "137Ba", "quadrupole_coupling_size_MHz": 39.4, "highest_NQR_line_MHz": 20.6}, "Ag1": {"Vzz_1e21_V_per_m2": 7.76, "asymmetry": 0.05}, "Ag2": {"Vzz_1e21_V_per_m2": -1.13, "asymmetry": 0.55}, "Zn1": {"Vzz_1e21_V_per_m2": 4.21, "asymmetry": 0.6, "Vzz_axis": "along a", "isotope": "67Zn", "quadrupole_coupling_size_MHz": 12.4, "highest_NQR_line_MHz": 3.51}, "Zn2": {"Vzz_1e21_V_per_m2": 4.68, "asymmetry": 0.24, "Vzz_axis": "along b", "isotope": "67Zn", "quadrupole_coupling_size_MHz": 13.8, "highest_NQR_line_MHz": 4.1}}}, "structure": {"cell": {"a": 4.806, "b": 10.224, "c": 13.546}, "sites": [["Ba", "2a", 0, 0, 0], ["Ba", "4i", 0, 0, 0.306], ["Ag", "8l", 0, 0.2883, 0.1124], ["Ag", "8l", 0, 0.3466, 0.3257], ["Zn", "2d", 0.5, 0, 0.5], ["Zn", "4h", 0, 0.2283, 0.5]], "relaxed_in": "r²SCAN", "starting_structure": "a calculated one from the Alexandria database"}, "ground_state": {"method": "r²SCAN", "program": "dft", "energy_above_hull_meV_per_atom": 65, "magnetic_order": "none"}, "notes_on_the_results": {"notes": ["At Ba1, Ba2, Ag1 and Ag2, a coarser mesh of k-points may change the gradient by up to a quarter, or by 0.04 × 10²¹ V/m² where it is small."]}, "run_times": {"this_property": ["r²SCAN single point with electric field gradients, 2 runs (14 atoms): 17 s (640 k-points) and 25 s (288 k-points) on 16 vCPUs."]}}